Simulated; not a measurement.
{"molecule": "tBu", "what": "The cross section and rate for the ionisation of tert-butyl radical by electrons, with its polarisability, in the gas", "formula": "C4H9", "smiles": "C[C](C)C", "about": "Each species is calculated as one molecule in vacuum, in its lowest form found. Molecules are chosen to fill series, and some have never been made.", "series": ["The ions of hydrocarbon radicals, in the gas"], "method": {"structure": "The lowest form found of the neutral, a doublet, from starts that the learned potential OrbMol-v2 proposed. It was relaxed in ωB97X-D3(BJ), in PySCF.", "cross_section": "The binary-encounter-Bethe (BEB) model of Kim and Rudd (Phys. Rev. A 50, 3954), a formula with no fitted constant, on the binding and kinetic energies of Hartree–Fock orbitals from PySCF 2.15.1. Those are in def2-TZVP. The level with the largest share (99%) of the orbital that ωB97X-D3(BJ)'s ion lacks is moved to ωB97M-V's vertical ionisation energy, as is any that lies above that, and the others keep Hartree–Fock's energies, which are often too deep. The rates depend strongly on those levels, so they're rougher than the peak. It's the total over all the ions that a collision gives, but leaves out excitation followed by autoionisation. Orbitals of like energies are listed together.", "on_G₀W₀'s_levels": "The same sum, on ωB97X-D3(BJ)'s orbitals in that basis, with their binding energies from PySCF's G₀W₀ (density-fitted, by analytic continuation), and with no level moved. Each estimates a band of the photoelectron spectrum, without spin–orbit coupling, though beyond about 20 eV a real band often breaks up into satellites. Levels that DFT puts deeper than 40 eV only keep DFT's energies, and are marked so. A level's make-up is Löwdin's, in the free atoms' orbitals. Each spin has levels of its own, which only roughly stand for the ion's multiplets.", "dipole_and_polarisability": "ωB97M-V without its VV10 term, in PySCF, with all electrons in x2c-TZVPPall and diffuse functions. The polarisability is the electronic part alone, from the dipole in small static fields."}, "checks_against_measurements": ["On 13 measured peak cross sections of main-group molecules (etchants, CO2 and halides of Si, Ga, Ge and Sn), BEB on Hartree–Fock's levels is off by a mean of 1.54 Å² (20.6%), and it misses the limits that were set beforehand (20% in values, 50% in their differences, and 85% of those with the right sign). Its mean signed error is -9.8%, and its largest is 3.71 Å². Its differences between related molecules are 38% off, and 10 of the 11 that are clearly not zero have the right sign. On those 13, BEB on G₀W₀'s levels is off by 22.7%, and misses the limits too. On 7 more (alcohols, oxides of nitrogen and C2H2), which are too few to judge, the two are off by 12.5% and 20.6%, or 16.1% and 19.5% with a rough value for SiMe4.", "The rates, and the cross sections away from the peak, aren't checked.", "On 240 measured photoelectron bands up to 20 eV, of 50 small closed-shell molecules with no metal (matched in order), G₀W₀ is off by a mean of 0.24 eV (1.6%) and at most 1.0 eV, which passes the limit of 3% that was set beforehand. On 58 measured first bands of closed shells, many with heavy atoms, G₀W₀ is off by a mean of 0.15 eV (1.3%) and at most 0.5 eV, which passes the limit of 3% that was set beforehand. Radicals' aren't checked.", "On 16 measured polarisabilities (of hydrides, halides, three metallocenes and OsO4), ωB97M-V is off by a mean of 0.31 Å³ (3.6%), which passes the limit of 6% that was set beforehand, as do its trends. It had no case like this one, so this counts as unchecked."], "vertical_ionisation_energy_eV": {"ωB97M-V": 7.01, "PBE0-D3(BJ)": 7.15, "r²SCAN-D4": 7.17, "B2GP-PLYP-D3(BJ)": 7.11, "CCSD(T)": 7.18}, "Hartree–Fock_orbitals_[binding_eV,kinetic_eV,electrons]": [[8.4, 34.9, 1, "moved to the ionisation energy"], [13.0, 34.5, 4], [13.9, 28.4, 2], [14.4, 26.4, 4], [15.5, 23.7, 1], [16.2, 26.4, 4], [16.8, 23.8, 1], [19.0, 35.3, 1], [20.2, 35.6, 1], [25.3, 35.0, 4], [28.5, 35.4, 1], [29.6, 36.5, 1], [305.2, 435.9, 8]], "BEB_cross_section_Å²": {"8 eV": 0.145, "10 eV": 0.436, "12 eV": 0.681, "15 eV": 1.36, "20 eV": 3.73, "30 eV": 7.35, "50 eV": 10.4, "70 eV": 11.0, "100 eV": 10.7, "200 eV": 8.42, "500 eV": 4.9, "1000 eV": 2.96}, "its_peak": {"eV": 74, "Å²": 11.0}, "BEB_rate_coefficient_for_Maxwellian_electrons_m³_per_s": {"kT = 2 eV": {"value": 4.9e-16, "with_the_methods'_highest_and_lowest_ionisation_energies": [4.4e-16, 4.9e-16]}, "kT = 3 eV": {"value": 2.7e-15, "with_the_methods'_highest_and_lowest_ionisation_energies": [2.5e-15, 2.7e-15]}, "kT = 5 eV": {"value": 1.5e-14, "with_the_methods'_highest_and_lowest_ionisation_energies": [1.4e-14, 1.5e-14]}, "kT = 10 eV": {"value": 7.4e-14, "with_the_methods'_highest_and_lowest_ionisation_energies": [7.3e-14, 7.4e-14]}}, "on_G₀W₀'s_levels": {"G₀W₀_levels_[binding_eV,kinetic_eV,electrons,make-up]": [[7.4, 35.1, 1, "72% C 2p, 26% H 1s"], [12.3, 35.2, 4, "75% C 2p, 22% H 1s"], [13.3, 29.1, 2, "57% C 2p, 41% H 1s"], [13.6, 27.1, 2, "59% C 2p, 38% H 1s"], [13.8, 26.9, 2, "58% C 2p, 39% H 1s"], [14.8, 23.8, 1, "65% C 2p, 30% H 1s"], [15.2, 26.9, 4, "68% C 2p, 27% H 1s"], [15.5, 24.0, 1, "70% C 2p, 25% H 1s"], [17.5, 36.3, 1, "46% C 2p, 26% C 2s"], [18.1, 36.6, 1, "41% C 2p, 28% C 2s"], [22.5, 35.9, 4, "48% C 2s, 32% H 1s"], [25.2, 36.6, 2, "68% C 2s, 20% H 1s"], [279.3, 435.5, 8, "99% C 1s", "DFT's"]], "BEB_cross_section_Å²": {"8 eV": 0.0827, "10 eV": 0.347, "12 eV": 0.577, "15 eV": 1.56, "20 eV": 4.32, "30 eV": 8.31, "50 eV": 11.5, "70 eV": 12.0, "100 eV": 11.6, "200 eV": 9.09, "500 eV": 5.26, "1000 eV": 3.17}, "its_peak": {"eV": 72, "Å²": 12.0}, "BEB_rate_coefficient_for_Maxwellian_electrons_m³_per_s": {"kT = 2 eV": 4.3e-16, "kT = 3 eV": 2.7e-15, "kT = 5 eV": 1.6e-14, "kT = 10 eV": 8.3e-14}, "agreement": "Its first level, at 7.35 eV, is 5% above ωB97M-V's vertical ionisation energy. Its peak is 9% above that on Hartree–Fock's levels, and its rate at kT = 3 eV is 1% above theirs."}, "in_ωB97M-V": {"dipole_moment_D": 0.21, "mean_polarisability_Å³": 8.14}, "atoms_in_ωB97X-D3(BJ)_Å": "C 0.000 0.000 0.000; C 0.270 -1.456 0.219; C -0.570 -2.462 -0.504; C 1.614 -1.871 0.730; H 0.442 0.359 -0.954; H -1.081 0.211 -0.054; H 0.434 0.621 0.801; H -0.510 -3.457 -0.033; H -0.240 -2.589 -1.558; H -1.629 -2.159 -0.540; H 1.987 -1.181 1.505; H 1.592 -2.889 1.155; H 2.375 -1.882 -0.080", "run_times": ["ωB97X-D3(BJ) relaxations of a neutral species, with its vibrations, and its single points in four functionals and with spin–orbit coupling, and its ions at that structure, its Hartree–Fock orbitals and its dipole in small fields, in PySCF (13 atoms): 315 s on 4 vCPUs (AMD EPYC).", "ωB97X-D3(BJ) single points of a neutral and its cation, with the neutral's Hartree–Fock orbitals and G0W0 levels, in PySCF (13 atoms): 32 s on 4 vCPUs (AMD EPYC)."]}